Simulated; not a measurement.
{"formula": "Ni20Ga3B6", "space_group": "Fm-3m", "property": "optical response and colour of a metal", "method": {"name": "r²SCAN", "program": "dft", "known_error": "In our tests on 21 metals, its reflectance near 633 nm missed the measured one by 4 percentage points in the median, but by 19 to 28 in copper, TiN and AuAl₂, and in an earlier test by 38 in VN."}, "notes": ["The spectrum is that of independent particles, without local fields or spin–orbit coupling. The free electrons' damping isn't calculated, but taken as 0.1 eV. The transitions between bands are smeared by 0.1 eV, and their lifetimes, which would smooth peaks and dips, are left out.", "A reflectance is a flat surface's at normal incidence, and the colour is that of its mirror reflection in daylight. They and ε are means over polarisations. The film is free-standing and has that mean ε, and the sunlight is AM1.5G. The sphere is far smaller than the wavelength, and a value for a range is a mean over photon energy. The dip is the lowest clear local minimum from 390 to 750 nm, and its place is only rough.", "The lowest plasmon is taken as the first energy at which ε₁ rises through zero with an ε₂ under 2, or under 5 if that zero is sharp. The strongest peak of energy loss can lie far higher. Over 8 eV ε₁ often grazes zero, so the plasmon can be many eV wide, and another zero could have counted. Its energy hasn't been tested against measurement."], "values": {"unscreened_plasma_energy_of_free_electrons_eV": 2.98, "lowest_plasmon_eV": 19.56, "interband_onset_eV": null, "reflectance_percent": {"450 nm": 43, "550 nm": 54, "633 nm": 59, "650 nm": 59}, "permittivity_at_633_nm": {"ε1": -5.7, "ε2": 19}, "dip_in_reflectance": {"wavelength_nm": 450, "reflectance_percent": 43}, "interband_ε2": {"0.5 eV": 85, "0.75 eV": 92, "1 eV": 55, "1.25 eV": 31, "1.5 eV": 23, "2 eV": 18, "3 eV": 13, "5 eV": 6.9}, "plasmonic_quality_−ε1/ε2_at_633_nm": 0.3, "colour_CIELAB": {"L*": 79, "a*": 2, "b*": 10, "C*": 10}, "sunlight_absorbed_by_an_opaque_piece_percent": 38, "daylight_through_a_10_nm_film_percent": 29, "absorption_of_a_small_sphere_in_water_um2_per_um3": {"400 to 700 nm": 18, "700 to 1350 nm": 4.8}, "mean_interband_ε2_from_800_to_2500_nm": 57}, "structure": {"cell": {"a": 10.4}, "sites": [["Ni", "32f", 0.3822, 0.3822, 0.3822], ["Ni", "48h", 0, 0.1688, 0.1688], ["Ga", "4a", 0, 0, 0], ["Ga", "8c", 0.25, 0.25, 0.25], ["B", "24e", 0.2761, 0, 0]], "relaxed_in": "r²SCAN", "starting_structure": "a calculated one from the Materials Project"}, "ground_state": {"method": "r²SCAN", "program": "dft", "energy_above_hull_meV_per_atom": 0, "magnetic_order": "none"}, "notes_on_the_results": {"notes": ["The mean ε₁ first rises through zero at 0.39 eV, but with an ε₂ of 102 that is too damped to count as a plasmon. The lowest zero that is sharp, or has little loss, is the plasmon at 19.56 eV.", "Up to 8 eV, the mean ε₂ of the transitions between bands has a local peak of 8.6 at 5.5 eV. It is already over 1 at 0.3 eV, the lowest energy that is looked at, so no onset is given. A clear window, in which it stays under 1 just above the plasmon, is looked for only where the plasmon lies under 5 eV.", "The absorption of a small sphere of it in water has no strong, clear peak between 0.5 and 5 eV, but rises to 53 μm² per μm³ by 5 eV. The sphere's plasmon needs ε₁ near −3.5 and a small ε₂."]}, "run_times": {"this_property": ["r²SCAN single point with independent-particle optics (29 atoms, 6×6×6 k-mesh, 196 empty bands): 24 min on 16 vCPUs (AMD EPYC)."]}}